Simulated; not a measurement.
{"formula": "NaNpF4", "space_group": "I4_1/amd", "property": "a calculation that gave no result", "of": {"calculation": "the phonons' Boltzmann equation", "settings": {"functional": "r2SCAN", "temperature": 300, "grain": 100}}, "method": {"name": "the phonons' Boltzmann equation, for the crystal as relaxed in r²SCAN", "program": "dft"}, "notes": ["The remaining notes are on the crystal's structure and ground state.", "A partly filled 5f shell has several states in r²SCAN, and a calculation can end in one that is up to 0.1 eV per atom above the lowest, with another gap and another ranking of the magnetic orders.", "The ground state's moments on neptunium are the spins alone, without the orbital moments that spin–orbit coupling brings. The real moments on neptunium, and their order, may be quite different, or they may vanish.", "r²SCAN puts the filled 5f levels of neptunium too high and the empty ones too low, so the real gap may be much wider than r²SCAN's, as it was by 1.5 to 2 eV in our tests of three dioxides.", "With spin–orbit coupling a gap in r²SCAN is usually too narrow, so it needn't be nearer the real one than the gap without.", "r²SCAN can choose the wrong magnetic order, or give one to a crystal that really has none."], "structure": {"origin_choice": 2, "cell": {"a": 5.572, "c": 11.323}, "sites": [["Na", "4a", 0, 0.75, 0.125], ["Np", "4b", 0, 0.25, 0.375], ["F", "16f", 0.2589, 0, 0]], "relaxed_in": "r²SCAN", "starting_structure": "a calculated one from the Alexandria database"}, "ground_state": {"method": "r²SCAN", "program": "dft", "energy_above_hull_meV_per_atom": 42, "magnetic_order": "antiferromagnetic"}, "notes_on_the_results": {"notes": ["The conductivity isn't settled, since in 1 of the first 2 pairs of displaced supercells the electrons settled with other magnetic moments than the crystal's at rest.", "The remaining notes are on the crystal's structure and ground state.", "Another structure of this formula, one built by analogy with a form of NaPuF₄, in space group P1, lies 37 meV per atom below the crystal."]}, "run_times": {"this_calculation": ["Drawing of randomly displaced supercells: 1 s on 4 vCPUs (Intel Xeon).", "r²SCAN single point, 4 runs (spin-polarised): from 8.6 min (36 atoms, 18 k-points) to 26 min (60 atoms, 12 k-points) on 16 vCPUs, summing to 65 min.", "r²SCAN single point, with its SCF unconverged, 2 runs (36 atoms, 18 k-points, spin-polarised): 3.0 to 3.1 min each on 16 vCPUs (AMD EPYC).", "Together these used 19 vCPU-hours."]}}